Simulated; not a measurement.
{"material": "amorphous Zn₄₀Si₃₆B₂₄ oxide", "family": "silicate glasses and oxynitrides", "design": {"base": "Si", "second": "Zn", "second_percent": 40, "third": "B", "third_percent": 24, "fourth": null, "fourth_percent": 0, "nitrogen": 0}, "nominal_atomic_percent": {"B": 9.68, "O": 59.68, "Si": 14.52, "Zn": 16.13}, "method": "One cell of this glass, which learned potentials quenched from the melt and DFT then relaxed. One cell's values scatter about the glass's. Springs kept the hot anions from pairing. So fast a quench leaves more disorder than a real glass has, and the composition may really crystallise or unmix. VASP then calculated the cells in r²SCAN+rVV10 at one k-point, without spin. A cell counts as relaxed if no force is over 0.15 eV/Å. A learned potential proposes how the ions follow a strain or a field, and directions in which it slides are pinned. That can leave one cell's modulus a fifth too high. The moduli are Voigt's averages, an upper bound. Neighbours are counted within 1.32 times the cation's usual distance to its three nearest anions, and their means are over the cations. The mean bond length averages each kind of bond's median. The formation energy is from the elements' crystals and molecules, whose runs had their own cutoff and k-meshes, with no correction. The electrons' responses are plain r²SCAN's. The spectrum is of independent electrons on a finer mesh, with the empty bands raised by HSE06's shift. Tauc's line is fitted where α is 30,000 to 200,000 per cm, and no gap is given where it ends well below the cells' lowest transitions. The index is at 633 nm, from ε∞ in a finite field, with that spectrum's dispersion.", "check_against_measurements": {"summary": "Against measurements on dense films and bulk glasses of oxides and oxynitrides, this method's mean error, and its root-mean-square error in a change, were: density 1% low and 5% (45 cases); Young's modulus 18% low and 21% (29 cases); index 1% high and 3% (34 cases); dielectric constant κ 3% low and 37% (76 cases); Tauc gap 13% low and 23% (31 cases, and 1 with no value). Over amorphous materials of all sorts, they were 1% high and 2% for 50 bond lengths, and 1% high and 13% for 53 coordination numbers. No formation energy or thermal conductivity was compared.", "properties": {"density": {"bar": "met", "least_change_taken_as_resolved": "12%"}, "Young's modulus": {"bar": "missed, with an error in a change of 21% (23% among films), against a bar of 11% and 64% for predicting no change", "least_change_taken_as_resolved": "26%"}, "refractive index": {"bar": "missed, with an error in a change of 4.1% among films, against a bar of 3.5% and 19% for predicting no change", "least_change_taken_as_resolved": "7%"}, "dielectric constant κ": {"bar": "missed, with an error in a change of 37% (45% among films), against a bar of 15% and 90% for predicting no change", "least_change_taken_as_resolved": "57%"}, "Tauc gap": {"bar": "missed, with an error in a change of 23%, against a bar of 9% and 39% for predicting no change", "least_change_taken_as_resolved": "26%"}, "mean bond length": {"bar": "missed, with an error in a change of 2.7% among films, against a bar of 2% and 22% for predicting no change", "least_change_taken_as_resolved": "4%"}, "mean coordination number": {"bar": "missed, with an error in a change of 13% (15% among films), against a bar of 10% and 69% for predicting no change", "least_change_taken_as_resolved": "17%"}}}, "atoms_in_the_cell": {"B": 10, "O": 61, "Si": 15, "Zn": 16}, "density_g_per_cm3": 3.402, "youngs_modulus_gpa": 71.075, "mean_coordination": 3.951, "mean_bond_length_angstrom": 1.743, "formation_energy_ev_per_atom": -2.413, "bulk_modulus_gpa": 51.937, "shear_modulus_gpa": 27.94, "failures": [], "structure_from_the_learned_potential": {"cubic_cell_side_angstrom": 10.866, "positions_angstrom": {"B": [[1.074, 1.915, 10.837], [7.72, 7.169, 2.911], [5.122, 6.023, 5.766], [5.482, 5.176, 0.906], [4.162, 2.644, 0.425], [6.853, 4.676, 4.798], [5.17, 3.151, 3.727], [8.261, 10.077, 10.176], [3.884, 4.265, 7.203], [2.573, 10.637, 0.312]], "O": [[8.338, 7.658, 4.061], [8.056, 1.093, 7.197], [3.135, 2.228, 1.275], [8.446, 1.917, 1.478], [4.432, 3.105, 6.748], [1.977, 9.809, 1.298], [3.417, 8.165, 9.109], [8.477, 9.257, 9.078], [8.156, 4.736, 8.764], [3.887, 9.697, 3.222], [9.88, 2.725, 8.309], [0.093, 4.68, 4.721], [1.977, 9.893, 7.991], [9.919, 2.26, 5.694], [6.52, 10.485, 2.314], [3.818, 3.0, 3.763], [9.656, 4.293, 1.197], [9.16, 10.103, 0.34], [6.759, 9.665, 4.861], [9.458, 9.682, 5.302], [1.366, 2.952, 10.026], [6.743, 4.611, 0.799], [9.961, 2.839, 3.388], [2.412, 1.394, 7.054], [0.105, 1.96, 0.96], [4.631, 6.931, 4.907], [0.218, 6.086, 2.546], [4.484, 0.759, 5.494], [10.361, 6.506, 0.078], [8.066, 4.177, 4.469], [6.565, 5.68, 5.741], [1.57, 0.606, 10.63], [1.967, 5.531, 10.211], [3.841, 10.499, 10.787], [10.731, 0.494, 7.477], [5.37, 2.066, 0.476], [1.97, 7.542, 6.805], [9.299, 4.603, 6.539], [10.781, 5.204, 8.672], [3.378, 7.559, 1.73], [3.876, 3.548, 10.296], [1.557, 3.842, 2.586], [6.04, 9.477, 8.026], [7.006, 7.052, 8.715], [2.436, 5.764, 4.026], [2.823, 4.272, 8.079], [7.932, 8.085, 6.682], [7.112, 10.845, 10.206], [4.596, 4.758, 1.834], [6.056, 2.207, 3.335], [10.206, 10.654, 2.853], [5.656, 4.331, 4.248], [1.306, 10.597, 5.412], [0.854, 7.704, 9.158], [1.862, 1.359, 3.4], [4.378, 5.467, 6.767], [1.643, 8.466, 3.613], [6.395, 7.251, 2.689], [4.743, 0.889, 8.191], [8.538, 6.6, 1.943], [5.25, 6.115, 10.793]], "Si": [[1.086, 5.103, 3.505], [7.315, 8.53, 8.177], [2.495, 4.059, 9.643], [2.608, 2.633, 2.76], [9.759, 2.792, 1.773], [8.119, 8.841, 5.202], [2.723, 8.83, 2.464], [9.556, 1.573, 7.192], [9.556, 4.285, 8.137], [2.057, 8.255, 8.196], [9.89, 5.875, 1.49], [0.525, 6.244, 9.737], [9.618, 3.785, 5.009], [1.353, 0.15, 6.983], [4.04, 1.515, 6.878]], "Zn": [[7.789, 6.012, 7.21], [4.201, 6.131, 3.049], [3.695, 7.142, 10.708], [6.683, 0.531, 8.317], [8.381, 10.834, 2.066], [5.723, 8.911, 3.27], [0.068, 9.326, 4.244], [4.32, 9.914, 8.865], [2.612, 7.295, 5.136], [2.986, 0.124, 4.428], [5.669, 0.166, 0.688], [7.1, 5.694, 10.075], [0.002, 1.179, 4.083], [6.799, 2.864, 1.544], [0.033, 10.514, 1.052], [6.105, 0.511, 4.245]]}}, "structure_relaxed_by_dft": {"cubic_cell_side_angstrom": 10.759, "positions_angstrom": {"B": [[1.094, 1.877, 10.688], [7.632, 7.088, 2.883], [5.091, 6.085, 5.701], [5.436, 5.081, 0.911], [4.138, 2.58, 0.382], [6.781, 4.684, 4.72], [5.102, 3.143, 3.67], [8.178, 9.899, 10.099], [3.845, 4.308, 7.113], [2.554, 10.502, 0.256]], "O": [[8.271, 7.644, 3.993], [7.954, 1.116, 7.17], [3.109, 2.145, 1.229], [8.388, 1.834, 1.428], [4.402, 3.146, 6.671], [1.924, 9.702, 1.253], [3.437, 8.0, 8.912], [8.392, 9.092, 8.991], [8.147, 4.761, 8.721], [3.823, 9.6, 3.177], [9.818, 2.711, 8.266], [0.121, 4.628, 4.672], [2.065, 9.83, 7.912], [9.837, 2.214, 5.657], [6.433, 10.326, 2.362], [3.758, 2.934, 3.728], [9.597, 4.224, 1.153], [9.067, 9.898, 0.374], [6.657, 9.579, 4.894], [9.359, 9.651, 5.318], [1.334, 2.958, 9.912], [6.714, 4.552, 0.807], [9.856, 2.79, 3.357], [2.363, 1.467, 6.989], [0.142, 1.875, 0.942], [4.596, 7.026, 4.87], [0.234, 6.046, 2.508], [4.442, 0.763, 5.474], [10.223, 6.464, 0.051], [7.989, 4.176, 4.385], [6.515, 5.715, 5.644], [1.615, 0.597, 10.414], [1.97, 5.524, 10.147], [3.826, 10.292, 10.662], [10.63, 0.465, 7.482], [5.339, 1.986, 0.421], [1.776, 7.506, 6.694], [9.202, 4.541, 6.463], [10.754, 5.204, 8.53], [3.321, 7.458, 1.688], [3.853, 3.512, 10.168], [1.542, 3.803, 2.505], [5.97, 9.43, 7.873], [6.797, 6.982, 8.611], [2.466, 5.689, 3.997], [2.779, 4.316, 7.981], [7.872, 7.97, 6.618], [7.03, 10.671, 10.137], [4.549, 4.615, 1.819], [6.009, 2.205, 3.296], [10.085, 10.489, 2.86], [5.566, 4.329, 4.21], [1.289, 10.494, 5.384], [0.866, 7.718, 9.122], [1.808, 1.306, 3.337], [4.327, 5.515, 6.678], [1.599, 8.348, 3.577], [6.293, 7.113, 2.704], [4.672, 0.959, 8.161], [8.439, 6.52, 1.916], [5.193, 6.046, 10.72]], "Si": [[1.108, 5.054, 3.456], [7.202, 8.437, 8.079], [2.474, 4.05, 9.539], [2.567, 2.572, 2.703], [9.687, 2.724, 1.736], [8.041, 8.782, 5.179], [2.663, 8.728, 2.422], [9.467, 1.553, 7.162], [9.515, 4.269, 8.057], [2.04, 8.185, 8.084], [9.793, 5.807, 1.461], [0.536, 6.235, 9.641], [9.531, 3.73, 4.93], [1.356, 0.183, 6.944], [3.997, 1.565, 6.829]], "Zn": [[7.722, 5.952, 7.144], [4.177, 6.065, 2.984], [3.63, 7.046, 10.557], [6.589, 0.577, 8.303], [8.281, 10.659, 2.088], [5.612, 8.759, 3.372], [0.047, 9.179, 4.254], [4.268, 9.82, 8.729], [2.584, 7.245, 5.096], [2.961, 0.128, 4.395], [5.591, 0.085, 0.73], [7.034, 5.679, 9.998], [10.738, 1.104, 4.104], [6.756, 2.79, 1.504], [0.021, 10.37, 1.063], [6.048, 0.521, 4.22]]}}, "run_times": ["melt and quench on the learned potential PET-MAD-S 1.6 (with VASP's single points, to correct its pressure), 6 runs (99 to 104 atoms): 2,519 to 3,874 s each on 16 vCPUs (AMD EPYC, Intel Xeon).", "r²SCAN+rVV10 relaxation in VASP, 6 runs (99 to 104 atoms): 767 to 1,402 s each on 16 vCPUs (AMD EPYC, Intel Xeon).", "r²SCAN response to a field in VASP, 4 runs (99 to 104 atoms): 832 to 2,405 s each on 16 vCPUs (AMD EPYC, Intel Xeon).", "r²SCAN+rVV10 force constants in VASP, 4 runs (99 to 104 atoms): 878 to 1,992 s each on 16 vCPUs (AMD EPYC, Intel Xeon).", "r²SCAN+rVV10 elastic constants in VASP, 4 runs (99 to 104 atoms): 1,532 to 3,257 s each on 16 vCPUs (AMD EPYC, Intel Xeon).", "HSE06 levels in VASP, 4 runs (99 to 104 atoms): 125 to 298 s each on 16 vCPUs (AMD EPYC, Intel Xeon).", "r²SCAN optical spectrum in VASP, 4 runs (99 to 104 atoms): 1,178 to 1,957 s each on 16 vCPUs (AMD EPYC, Intel Xeon).", "r²SCAN response to a field in VASP (again, by damped steps, as the Born charges had missed their sum rule) (102 atoms): 1,394 s on 16 vCPUs (Intel Xeon).", "r²SCAN+rVV10 elastic constants in VASP, with no result, 2 runs: 2,158 to 3,106 s each on 16 vCPUs (AMD EPYC, Intel Xeon)."]}